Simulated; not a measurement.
{"formula": "Ca3Fe2Ge4", "space_group": "C2/m", "property": "Bader charges", "method": {"name": "r²SCAN, with Bader's analysis of the density", "program": "our DFT code", "known_error": "In our tests on over 100 crystals, our DFT code's and VASP's mean charges of an element differed by 0.01 e in the median, and by about 0.3 e at most, in perchlorates, where our DFT code's match a calculation with all the electrons."}, "notes": ["Sites are numbered by element in the order of the structure's list, and are given only where an element's atoms differ by 0.05 e or more.", "A Bader charge is not an oxidation state: in a salt it's usually smaller, and in an alloy it also counts how the atoms share the space.", "Our own script averages the atoms' charges, and gives any maximum of the density on a bond between two like atoms of a non-metal or metalloid to those atoms.", "Electrons between the atoms, as in an electride, count as an atom's unless the density has a maximum there.", "The remaining notes are on the crystal's structure and ground state.", "r²SCAN puts the magnetic metals Cr, Fe and Co too low in energy beside many of their compounds, so one that has been made can seem unstable, most of all where that element is among its competing phases.", "r²SCAN can give a metal moments that are too large, or that the real one lacks, and can choose the wrong order."], "values": {"mean_charges_e": {"Ca": 1.37, "Fe": 0.06, "Ge": -1.06}, "charges_of_unlike_sites_e": {"Ge1": -1.09, "Ge2": -1.02}, "mean_basin_volumes_Å3": {"Ca": 14.2, "Fe": 15.9, "Ge": 27.8}}, "structure": {"cell": {"a": 11.166, "b": 4.228, "c": 8.23, "beta": 107.17}, "sites": [["Ca", "2a", 0, 0, 0], ["Ca", "4i", 0.3887, 0, 0.3085], ["Fe", "4i", 0.3055, 0, 0.6352], ["Ge", "4i", 0.1081, 0, 0.4045], ["Ge", "4i", 0.2824, 0, 0.9237]], "relaxed_in": "r²SCAN", "starting_structure": "a calculated one from the Alexandria database"}, "ground_state": {"method": "r²SCAN", "program": "our DFT code", "energy_above_hull_meV_per_atom": 81, "magnetic_order": "antiferromagnetic"}, "run_times": {"this_property": ["Our DFT code, r²SCAN single point with Bader charges (9 atoms, 480 k-points, spin-polarised): 75 s on 16 vCPUs (AMD EPYC)."]}}